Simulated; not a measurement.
{"material": "Ir on AlGaN₂(000-1)", "family": "contacts to nitride semiconductors", "design": {"semiconductor": "AlGaN2", "face": "(000-1)", "contact": "Ir"}, "name": "Ir on AlGaN₂(000-1)", "semiconductor": "AlGaN2", "semiconductor_face": "(000-1)", "contact": "Ir", "contact_structure": "fcc", "contact_space_group": "Fm-3m", "spin": "none, so any magnetic order is left out", "terminating_element": null, "segregated_element": null, "method": "Periodic cells of alternating semiconductor and contact, each with two interfaces and its own orientation of the contact, which takes the strain. The learned potential PET-MAD chose each cell's endings and arrangement. Our DFT code then relaxed all but the semiconductor's middle in r²SCAN (PAW, 480 eV). A barrier joins r²SCAN's Fermi level to the bulk's HSE06 band edges through the electrostatic potential in that middle, with spin–orbit coupling in the valence edge. It is the named face's, and the interface energy is the mean of that face's and the opposite one's. The interface energy is against the bulk semiconductor and the strained contact, whose strain energy is the learned potential's, at the chemical potentials given, which are in the middle of any range that is left free, and against the pure element for any added atoms. That with no reservoir has each cell at the potentials that favour it least, of those that the two crystals allow with the difference between the two mixed elements held as given. A relaxation has settled once its forces are under 0.12 eV/Å and the next step promises under 0.03 eV, or once they are under 0.35 eV/Å and two steps have gained under 0.03 eV.", "check_against_measurements": {"summary": "This method failed its comparison with measurements on such contacts. Against published electron barriers of 13 contacts on GaN and AlN, it was 1.16 eV off (root mean square), though studies of n-type and p-type layers differ by more than that among themselves. Within one study, the difference between two contacts was 1.00 eV off, which is worse than the 0.42 eV of predicting none. AlGaN₂, BN, most compounds and interface energies are unchecked. That comparison came before the search was made to favour stoichiometric faces, and a rerun of most of its cases was still worse than predicting none. The calculated gaps of GaN and AlN are 3.15 and 5.61 eV, against a measured 3.43 (Liu et al., MRS Proceedings) and 6.02 (Physical Review B 82, 075208, 2010). So these values are this method's, and aren't known to be a real contact's.", "properties": {}}, "notes": ["across this face the ordered alloy is a stack of pure planes, and each face is tried with only three of its four endings, so which parent compound's layer the contact meets, and a surplus of up to a plane, needn't be a preference", "on this polar face the barrier is rough, as the potential's slope in the semiconductor's middle is followed in a straight line to the face", "every interface is clean and at 0 K; the search lets the outer 3 to 4 Å of each crystal mix, which for a reactive metal can take up most or all of the contact, as that may be only 11 Å thick", "the search is short and can miss the lowest arrangement, and the barriers have no image lowering or band bending", "the k-mesh is shifted to leave out the zone's centre, so states at a band's very edge aren't sampled; a negative barrier means that the Fermi level lies in the band, and its size is rough", "VASP supplied the band edges' small steps from the k-mesh to the true extrema, and the spin–orbit shift", "the two mixed elements' chemical potentials differ as the energies of formation of AlN and GaN do, or as nearly as the contact allows", "in choosing the cells, any more or less N than a stoichiometric face has was priced at whichever end of the semiconductor's range of chemical potentials favours it least", "AlGaN₂ is an ordered crystal, which stands for the alloy with equal parts", "the search could add or remove outer atoms, so the element that meets the contact needn't be the one that usually ends this face"], "electron_barrier_eV": 1.85, "hole_barrier_eV": 2.33, "hse06_band_gap_eV": 4.18, "interface_energy_J_per_m2": 1.49, "interface_energy_with_no_reservoir_J_per_m2": 2.1, "values_are": "means over the cells", "cells_without_a_result": 0, "barrier_standard_error_eV": 1.09, "barrier_standard_error_is": "from these cells' scatter", "chemical_potentials_against_the_elements_eV": {"Al": -2.6, "Ga": -0.65, "N": -0.65, "Ir": 0.0}, "cells": [{"contact_face": "(111)", "contact_strains_percent": [0.2, 0.2], "area_angstrom2": 25.7, "formula": "Al12Ga15Ir23N24", "electron_barrier_eV": 2.95, "hole_barrier_eV": 1.24, "interface_energy_J_per_m2": 1.31, "rough_electron_barrier_at_the_opposite_face_eV": 2.51, "k_mesh": [6, 6, 1], "largest_force_eV_per_angstrom": 0.134, "relaxation_settled": true, "thickest_mixed_layer_angstrom": 0.0, "contact_atoms": 23, "contact_atoms_over_3.6_angstrom_from_the_semiconductors": 13, "structure_from_the_learned_potential": {"lattice_angstrom": [[4.718, 2.724, 0.0], [-4.718, 2.724, 0.0], [2.339, -1.364, 35.79]], "species": ["Ir", "Ir", "Ir", "Ir", "Ir", "Ir", "Ir", "Ir", "Ga", "Ga", "Ga", "N", "N", "N", "Al", "Al", "Al", "N", "N", "N", "Ga", "Ga", "Ga", "N", "N", "N", "Al", "Al", "Al", "N", "N", "N", "Ga", "Ga", "Ga", "N", "N", "N", "Al", "Al", "Al", "N", "N", "N", "Ga", "Ga", "Ga", "N", "N", "N", "Al", "Al", "Al", "N", "N", "N", "Ga", "Ga", "Ga", "Ir", "Ir", "Ir", "Ir", "Ir", "Ir", "Ir", "Ir", "Ir", "Ir", "Ir", "Ir", "Ir", "Ir", "Ir"], "cartesian_positions_angstrom": [[-0.764, 2.27, -12.621], [-0.773, 5.004, -12.616], [1.599, 3.647, -12.616], [-3.126, 3.64, -12.605], [0.02, 3.64, -10.458], [2.392, 2.281, -10.401], [0.014, 0.926, -10.4], [-2.344, 2.268, -10.401], [-1.571, 0.907, -7.997], [1.573, 0.906, -8.001], [0.001, 3.632, -7.952], [0.001, 0.011, -7.276], [-1.582, 2.718, -7.277], [1.584, 2.717, -7.277], [-1.576, 2.721, -5.379], [0.001, 0.004, -5.378], [1.578, 2.72, -5.379], [-3.145, 3.631, -4.805], [-1.572, 0.907, -4.806], [0.0, 3.63, -4.815], [-3.145, 3.632, -2.846], [-1.573, 0.908, -2.846], [0.0, 3.632, -2.846], [-1.573, 2.724, -2.178], [0.0, 0.0, -2.178], [1.573, 2.724, -2.178], [-1.573, 2.724, -0.286], [0.0, 0.0, -0.286], [1.573, 2.724, -0.286], [-3.145, 3.632, 0.286], [-1.573, 0.908, 0.286], [0.0, 3.632, 0.286], [-3.145, 3.632, 2.252], [-1.573, 0.908, 2.252], [0.0, 3.632, 2.252], [-1.573, 2.724, 2.919], [0.0, 0.0, 2.919], [1.573, 2.724, 2.919], [-1.571, 2.722, 4.814], [-0.002, 0.002, 4.814], [1.577, 2.725, 4.814], [-3.146, 3.631, 5.381], [-1.572, 0.909, 5.396], [0.002, 3.631, 5.381], [0.0, 3.633, 7.339], [1.573, 0.909, 7.34], [-1.572, 0.909, 7.372], [1.56, 2.718, 8.007], [-1.573, 2.739, 8.008], [-4.706, 2.717, 8.008], [1.625, 2.754, 9.902], [-1.57, 2.667, 9.902], [-0.051, 0.031, 9.903], [-1.574, 0.91, 10.432], [1.573, 0.908, 10.479], [0.002, 3.634, 10.483], [1.574, 0.913, 12.36], [0.002, 3.633, 12.365], [-1.571, 0.914, 14.168], [-1.578, 3.791, 14.293], [-3.794, 2.203, 14.295], [0.657, 2.192, 14.296], [1.574, 0.912, 16.507], [1.578, 3.61, 16.536], [3.955, 2.291, 16.536], [-0.81, 2.285, 16.54], [-2.364, 2.271, 18.74], [0.001, 0.922, 18.739], [-0.0, 3.636, 18.752], [2.367, 2.271, 18.742], [-3.937, 2.276, 20.953], [-1.577, 0.915, 20.988], [-1.567, 3.637, 20.985], [0.788, 2.277, 20.984]]}, "structure_relaxed_in_r2scan": {"lattice_angstrom": [[4.718, 2.724, 0.0], [-4.718, 2.724, 0.0], [2.32, -1.388, 35.744]], "species": ["Ir", "Ir", "Ir", "Ir", "Ir", "Ir", "Ir", "Ir", "Ga", "Ga", "Ga", "N", "N", "N", "Al", "Al", "Al", "N", "N", "N", "Ga", "Ga", "Ga", "N", "N", "N", "Al", "Al", "Al", "N", "N", "N", "Ga", "Ga", "Ga", "N", "N", "N", "Al", "Al", "Al", "N", "N", "N", "Ga", "Ga", "Ga", "N", "N", "N", "Al", "Al", "Al", "N", "N", "N", "Ga", "Ga", "Ga", "Ir", "Ir", "Ir", "Ir", "Ir", "Ir", "Ir", "Ir", "Ir", "Ir", "Ir", "Ir", "Ir", "Ir", "Ir"], "cartesian_positions_angstrom": [[-0.767, 2.28, -12.604], [-0.775, 5.018, -12.597], [1.598, 3.661, -12.597], [-3.128, 3.645, -12.58], [0.013, 3.646, -10.436], [2.385, 2.289, -10.394], [0.02, 0.936, -10.389], [-2.342, 2.286, -10.399], [-1.57, 0.907, -8.008], [1.569, 0.907, -8.015], [0.0, 3.633, -7.934], [0.001, 0.012, -7.274], [-1.585, 2.719, -7.28], [1.584, 2.717, -7.28], [-1.58, 2.72, -5.382], [0.0, 0.008, -5.379], [1.58, 2.72, -5.382], [-3.145, 3.632, -4.804], [-1.573, 0.908, -4.805], [-0.0, 3.631, -4.817], [-3.145, 3.632, -2.846], [-1.573, 0.908, -2.846], [0.0, 3.632, -2.846], [-1.573, 2.724, -2.178], [0.0, 0.0, -2.178], [1.573, 2.724, -2.178], [-1.573, 2.724, -0.286], [0.0, 0.0, -0.286], [1.573, 2.724, -0.286], [-3.145, 3.632, 0.286], [-1.573, 0.908, 0.286], [0.0, 3.632, 0.286], [-3.145, 3.632, 2.252], [-1.573, 0.908, 2.252], [0.0, 3.632, 2.252], [-1.573, 2.724, 2.919], [0.0, 0.0, 2.919], [1.573, 2.724, 2.919], [-1.574, 2.719, 4.813], [0.002, 0.001, 4.813], [1.572, 2.728, 4.813], [-3.143, 3.635, 5.379], [-1.571, 0.904, 5.393], [-0.004, 3.632, 5.38], [-0.0, 3.632, 7.34], [1.574, 0.908, 7.34], [-1.573, 0.907, 7.364], [1.56, 2.716, 8.008], [-1.572, 2.736, 8.008], [-4.707, 2.718, 8.007], [1.628, 2.76, 9.902], [-1.578, 2.658, 9.901], [-0.048, 0.029, 9.902], [-1.566, 0.904, 10.438], [1.573, 0.915, 10.472], [-0.006, 3.628, 10.476], [1.575, 0.907, 12.347], [-0.002, 3.631, 12.346], [-1.578, 0.909, 14.259], [-1.58, 3.588, 14.298], [-3.97, 2.297, 14.301], [0.828, 2.286, 14.303], [1.564, 0.905, 16.487], [1.569, 3.634, 16.508], [3.921, 2.269, 16.508], [-0.792, 2.27, 16.51], [-2.36, 2.265, 18.723], [0.002, 0.907, 18.719], [-0.007, 3.628, 18.728], [2.353, 2.267, 18.727], [-3.95, 2.26, 20.92], [-1.592, 0.901, 20.949], [-1.579, 3.624, 20.944], [0.766, 2.267, 20.948]]}}, {"contact_face": "(100)", "contact_strains_percent": [1.2, 0.2], "area_angstrom2": 60.0, "formula": "Al35Ga35Ir56N63", "electron_barrier_eV": 0.76, "hole_barrier_eV": 3.42, "interface_energy_J_per_m2": 1.68, "rough_electron_barrier_at_the_opposite_face_eV": 3.04, "k_mesh": [6, 2, 1], "largest_force_eV_per_angstrom": 0.083, "relaxation_settled": true, "thickest_mixed_layer_angstrom": 0.0, "contact_atoms": 56, "contact_atoms_over_3.6_angstrom_from_the_semiconductors": 38, "structure_from_the_learned_potential": {"lattice_angstrom": [[4.718, 2.724, 0.0], [-7.864, 8.172, 0.0], [-2.598, 4.643, 38.595]], "species": ["Ir", "Ir", "Ir", "Ir", "Ir", "Ir", "Ir", "Ir", "Ir", "Ir", "Ir", "Ir", "Ir", "Ir", "Ir", "Ir", "Al", "Al", "Al", "Al", "Al", "Al", "N", "Al", "N", "N", "N", "N", "N", "N", "Ga", "Ga", "Ga", "Ga", "Ga", "Ga", "Ga", "N", "N", "N", "N", "N", "N", "N", "Al", "Al", "Al", "Al", "Al", "Al", "Al", "N", "N", "N", "N", "N", "N", "N", "Ga", "Ga", "Ga", "Ga", "Ga", "Ga", "Ga", "N", "N", "N", "N", "N", "N", "N", "Al", "Al", "Al", "Al", "Al", "Al", "Al", "N", "N", "N", "N", "N", "N", "N", "Ga", "Ga", "Ga", "Ga", "Ga", "Ga", "Ga", "N", "N", "N", "N", "N", "N", "N", "Al", "Al", "Al", "Al", "Al", "Al", "Al", "N", "N", "N", "N", "N", "N", "N", "Ga", "Ga", "Ga", "Ga", "Ga", "Ga", "Ga", "N", "N", "N", "N", "N", "N", "N", "Al", "Al", "Al", "Al", "Al", "Al", "Al", "N", "N", "N", "N", "N", "N", "N", "Ga", "Ga", "Ga", "Ga", "Ga", "Ga", "Ga", "Ir", "Ir", "Ir", "Ir", "Ir", "Ir", "Ir", "Ir", "Ir", "Ir", "Ir", "Ir", "Ir", "Ir", "Ir", "Ir", "Ir", "Ir", "Ir", "Ir", "Ir", "Ir", "Ir", "Ir", "Ir", "Ir", "Ir", "Ir", "Ir", "Ir", "Ir", "Ir", "Ir", "Ir", "Ir", "Ir", "Ir", "Ir", "Ir", "Ir"], "cartesian_positions_angstrom": [[-4.4, 5.64, -14.787], [-2.032, 6.985, -14.786], [-0.649, 4.609, -14.789], [-5.766, 8.025, -14.788], [0.727, 2.232, -14.788], [-3.036, 3.25, -14.787], [-3.42, 9.362, -14.785], [-1.662, 0.853, -14.783], [1.202, 4.085, -12.918], [2.568, 1.72, -12.916], [-3.93, 7.515, -12.943], [-4.89, 3.729, -12.946], [-2.553, 5.123, -12.977], [-6.273, 6.116, -12.978], [-1.172, 2.729, -12.999], [0.209, 0.337, -12.998], [1.59, 2.732, -10.568], [-4.706, 8.178, -10.541], [0.014, 5.453, -10.542], [-1.583, 2.713, -10.491], [-3.159, 10.891, -10.491], [-3.144, 5.446, -10.506], [0.004, 3.635, -9.923], [-1.573, 8.172, -10.506], [-6.285, 9.08, -9.922], [-4.712, 6.354, -9.903], [-1.569, 6.358, -9.904], [3.141, 3.628, -9.878], [-3.144, 3.629, -9.889], [-3.146, 9.079, -9.889], [3.142, 3.628, -7.926], [-3.146, 3.63, -7.931], [-3.146, 9.078, -7.931], [-4.716, 6.356, -7.936], [-1.57, 6.355, -7.937], [-6.288, 9.08, -7.947], [0.004, 3.631, -7.947], [1.568, 2.72, -7.276], [-1.57, 2.725, -7.278], [4.721, 2.724, -7.278], [-0.001, 5.444, -7.278], [-4.721, 8.171, -7.277], [-3.144, 5.448, -7.276], [-1.572, 8.171, -7.276], [-4.718, 8.172, -5.38], [-3.144, 5.447, -5.38], [-1.571, 8.171, -5.38], [-1.571, 2.724, -5.382], [-0.0, 5.446, -5.38], [0.002, -0.0, -5.382], [1.572, 2.722, -5.38], [-6.291, 9.078, -4.805], [-4.717, 6.355, -4.807], [-3.145, 9.078, -4.808], [-3.146, 3.63, -4.808], [-1.573, 6.355, -4.806], [3.145, 3.631, -4.809], [0.0, 3.63, -4.805], [-6.291, 9.08, -2.846], [-4.718, 6.356, -2.846], [-3.145, 9.08, -2.846], [-3.145, 3.632, -2.846], [-1.573, 6.356, -2.846], [3.145, 3.632, -2.846], [0.0, 3.632, -2.846], [-4.718, 8.172, -2.178], [-3.145, 5.448, -2.178], [-1.573, 8.172, -2.178], [-1.573, 2.724, -2.178], [0.0, 5.448, -2.178], [0.0, 0.0, -2.178], [1.573, 2.724, -2.178], [-4.718, 8.172, -0.286], [-3.145, 5.448, -0.286], [-1.573, 8.172, -0.286], [-1.573, 2.724, -0.286], [0.0, 5.448, -0.286], [0.0, 0.0, -0.286], [1.573, 2.724, -0.286], [-6.291, 9.08, 0.286], [-4.718, 6.356, 0.286], [-3.145, 9.08, 0.286], [-3.145, 3.632, 0.286], [-1.573, 6.356, 0.286], [3.145, 3.632, 0.286], [0.0, 3.632, 0.286], [-6.291, 9.08, 2.252], [-4.718, 6.356, 2.252], [-3.145, 9.08, 2.252], [-3.145, 3.632, 2.252], [-1.573, 6.356, 2.252], [3.145, 3.632, 2.252], [0.0, 3.632, 2.252], [-4.718, 8.172, 2.919], [-3.145, 5.448, 2.919], [-1.573, 8.172, 2.919], [-1.573, 2.724, 2.919], [0.0, 5.448, 2.919], [0.0, 0.0, 2.919], [1.573, 2.724, 2.919], [-4.718, 8.172, 4.802], [-3.144, 5.448, 4.802], [-1.571, 8.172, 4.801], [-1.571, 2.725, 4.801], [0.001, 5.449, 4.802], [0.003, 0.001, 4.802], [1.572, 2.724, 4.802], [-6.289, 9.08, 5.403], [-4.717, 6.354, 5.398], [-3.146, 9.079, 5.39], [-3.144, 3.631, 5.395], [-1.573, 6.357, 5.395], [3.145, 3.632, 5.39], [-0.0, 3.634, 5.397], [3.142, 3.633, 7.33], [-3.148, 9.078, 7.33], [-3.141, 3.628, 7.339], [-1.575, 6.364, 7.34], [-0.004, 3.642, 7.343], [-4.712, 6.349, 7.343], [1.574, 0.91, 7.353], [-3.154, 10.892, 8.02], [-1.567, 2.717, 8.032], [-1.578, 8.183, 8.033], [-0.005, 5.464, 8.036], [-3.136, 5.438, 8.036], [1.567, 2.737, 8.038], [-4.711, 8.163, 8.039], [-3.169, 10.884, 9.877], [-1.562, 2.707, 9.897], [-1.583, 8.192, 9.898], [-0.012, 5.492, 9.903], [-3.116, 5.418, 9.903], [1.563, 2.765, 9.903], [-4.688, 8.144, 9.905], [1.568, 0.906, 10.427], [-1.6, 6.401, 10.526], [-3.12, 3.588, 10.527], [-0.032, 3.683, 10.51], [-4.692, 6.305, 10.513], [3.151, 3.617, 10.544], [-3.156, 9.096, 10.544], [1.556, 0.905, 12.283], [-0.235, 3.991, 12.419], [-4.528, 5.972, 12.424], [-1.781, 6.666, 12.471], [-2.981, 3.303, 12.473], [3.195, 3.526, 12.514], [-3.216, 9.182, 12.515], [-2.37, 4.989, 14.181], [-0.017, 6.361, 14.177], [2.76, 1.601, 14.191], [0.358, 0.214, 14.199], [1.377, 3.981, 14.231], [-3.735, 7.385, 14.233], [-1.01, 2.598, 14.242], [-1.408, 8.734, 14.246], [-0.52, 4.508, 16.097], [0.868, 2.103, 16.092], [-5.615, 7.884, 16.093], [-4.226, 5.478, 16.099], [-1.89, 6.877, 16.123], [-2.859, 3.107, 16.124], [3.236, 3.445, 16.136], [-3.269, 9.263, 16.137], [-0.017, 6.355, 18.026], [-1.386, 8.738, 18.03], [0.382, 0.23, 18.038], [-0.997, 2.616, 18.032], [-2.376, 4.993, 18.028], [-3.754, 7.371, 18.034], [2.729, 1.584, 18.04], [1.353, 3.972, 18.032], [-4.242, 5.502, 19.954], [-5.618, 7.885, 19.952], [0.865, 2.102, 19.952], [-0.512, 4.484, 19.953], [-1.888, 6.867, 19.954], [-3.262, 9.248, 19.957], [3.225, 3.464, 19.958], [-2.867, 3.12, 19.956], [-3.752, 7.377, 21.895], [2.738, 1.592, 21.882], [1.363, 3.976, 21.871], [-0.013, 6.359, 21.863], [-1.388, 8.742, 21.865], [0.381, 0.23, 21.871], [-0.997, 2.613, 21.884], [-2.377, 4.995, 21.893]]}, "structure_relaxed_in_r2scan": {"lattice_angstrom": [[4.718, 2.724, 0.0], [-7.864, 8.172, 0.0], [-2.565, 4.656, 38.555]], "species": ["Ir", "Ir", "Ir", "Ir", "Ir", "Ir", "Ir", "Ir", "Ir", "Ir", "Ir", "Ir", "Ir", "Ir", "Ir", "Ir", "Al", "Al", "Al", "Al", "Al", "Al", "N", "Al", "N", "N", "N", "N", "N", "N", "Ga", "Ga", "Ga", "Ga", "Ga", "Ga", "Ga", "N", "N", "N", "N", "N", "N", "N", "Al", "Al", "Al", "Al", "Al", "Al", "Al", "N", "N", "N", "N", "N", "N", "N", "Ga", "Ga", "Ga", "Ga", "Ga", "Ga", "Ga", "N", "N", "N", "N", "N", "N", "N", "Al", "Al", "Al", "Al", "Al", "Al", "Al", "N", "N", "N", "N", "N", "N", "N", "Ga", "Ga", "Ga", "Ga", "Ga", "Ga", "Ga", "N", "N", "N", "N", "N", "N", "N", "Al", "Al", "Al", "Al", "Al", "Al", "Al", "N", "N", "N", "N", "N", "N", "N", "Ga", "Ga", "Ga", "Ga", "Ga", "Ga", "Ga", "N", "N", "N", "N", "N", "N", "N", "Al", "Al", "Al", "Al", "Al", "Al", "Al", "N", "N", "N", "N", "N", "N", "N", "Ga", "Ga", "Ga", "Ga", "Ga", "Ga", "Ga", "Ir", "Ir", "Ir", "Ir", "Ir", "Ir", "Ir", "Ir", "Ir", "Ir", "Ir", "Ir", "Ir", "Ir", "Ir", "Ir", "Ir", "Ir", "Ir", "Ir", "Ir", "Ir", "Ir", "Ir", "Ir", "Ir", "Ir", "Ir", "Ir", "Ir", "Ir", "Ir", "Ir", "Ir", "Ir", "Ir", "Ir", "Ir", "Ir", "Ir"], "cartesian_positions_angstrom": [[-4.436, 5.614, -14.788], [-2.072, 6.97, -14.786], [-0.69, 4.594, -14.784], [-5.804, 8.001, -14.786], [0.688, 2.211, -14.785], [-3.069, 3.224, -14.792], [-3.458, 9.35, -14.789], [-1.695, 0.835, -14.794], [1.177, 4.072, -12.952], [2.543, 1.705, -12.952], [-3.955, 7.495, -12.966], [-4.921, 3.721, -12.965], [-2.582, 5.102, -12.986], [-6.306, 6.107, -12.986], [-1.205, 2.711, -13.002], [0.174, 0.324, -13.002], [1.598, 2.736, -10.56], [-4.698, 8.175, -10.544], [0.014, 5.463, -10.542], [-1.574, 2.72, -10.5], [-3.149, 10.896, -10.5], [-3.138, 5.444, -10.516], [0.007, 3.638, -9.916], [-1.571, 8.18, -10.515], [-6.281, 9.081, -9.914], [-4.709, 6.352, -9.899], [-1.571, 6.364, -9.9], [3.15, 3.634, -9.884], [-3.138, 3.629, -9.886], [-3.144, 9.087, -9.887], [3.148, 3.633, -7.943], [-3.142, 3.633, -7.943], [-3.143, 9.082, -7.944], [-4.713, 6.358, -7.949], [-1.568, 6.358, -7.949], [-6.284, 9.083, -7.957], [0.007, 3.635, -7.957], [1.574, 2.724, -7.269], [-1.565, 2.727, -7.268], [4.725, 2.728, -7.268], [0.003, 5.448, -7.268], [-4.716, 8.173, -7.267], [-3.141, 5.45, -7.266], [-1.568, 8.174, -7.267], [-4.717, 8.173, -5.386], [-3.143, 5.449, -5.386], [-1.57, 8.173, -5.386], [-1.569, 2.726, -5.387], [0.002, 5.448, -5.386], [0.004, 0.002, -5.387], [1.574, 2.724, -5.387], [-6.288, 9.081, -4.794], [-4.716, 6.357, -4.794], [-3.143, 9.081, -4.795], [-3.143, 3.633, -4.795], [-1.57, 6.357, -4.794], [3.148, 3.633, -4.796], [0.003, 3.633, -4.794], [-6.291, 9.08, -2.846], [-4.718, 6.356, -2.846], [-3.145, 9.08, -2.846], [-3.145, 3.632, -2.846], [-1.573, 6.356, -2.846], [3.145, 3.632, -2.846], [0.0, 3.632, -2.846], [-4.718, 8.172, -2.178], [-3.145, 5.448, -2.178], [-1.573, 8.172, -2.178], [-1.573, 2.724, -2.178], [0.0, 5.448, -2.178], [0.0, 0.0, -2.178], [1.573, 2.724, -2.178], [-4.718, 8.172, -0.286], [-3.145, 5.448, -0.286], [-1.573, 8.172, -0.286], [-1.573, 2.724, -0.286], [0.0, 5.448, -0.286], [0.0, 0.0, -0.286], [1.573, 2.724, -0.286], [-6.291, 9.08, 0.286], [-4.718, 6.356, 0.286], [-3.145, 9.08, 0.286], [-3.145, 3.632, 0.286], [-1.573, 6.356, 0.286], [3.145, 3.632, 0.286], [0.0, 3.632, 0.286], [-6.291, 9.08, 2.252], [-4.718, 6.356, 2.252], [-3.145, 9.08, 2.252], [-3.145, 3.632, 2.252], [-1.573, 6.356, 2.252], [3.145, 3.632, 2.252], [0.0, 3.632, 2.252], [-4.718, 8.172, 2.919], [-3.145, 5.448, 2.919], [-1.573, 8.172, 2.919], [-1.573, 2.724, 2.919], [0.0, 5.448, 2.919], [0.0, 0.0, 2.919], [1.573, 2.724, 2.919], [-4.719, 8.173, 4.806], [-3.144, 5.449, 4.805], [-1.572, 8.174, 4.804], [-1.571, 2.726, 4.804], [0.001, 5.45, 4.805], [0.002, 0.002, 4.807], [1.572, 2.724, 4.806], [-6.289, 9.082, 5.403], [-4.716, 6.356, 5.395], [-3.146, 9.08, 5.389], [-3.143, 3.632, 5.392], [-1.572, 6.359, 5.392], [3.145, 3.633, 5.389], [0.0, 3.635, 5.395], [3.143, 3.633, 7.338], [-3.147, 9.08, 7.338], [-3.137, 3.628, 7.344], [-1.573, 6.368, 7.344], [-0.002, 3.644, 7.35], [-4.71, 6.351, 7.349], [1.576, 0.912, 7.364], [-3.153, 10.894, 8.008], [-1.564, 2.718, 8.019], [-1.575, 8.186, 8.02], [-0.003, 5.467, 8.02], [-3.132, 5.439, 8.02], [1.568, 2.738, 8.031], [-4.71, 8.163, 8.031], [-3.169, 10.885, 9.887], [-1.556, 2.712, 9.907], [-1.577, 8.196, 9.907], [-0.008, 5.496, 9.908], [-3.11, 5.421, 9.908], [1.563, 2.772, 9.92], [-4.684, 8.143, 9.919], [1.571, 0.909, 10.405], [-1.596, 6.407, 10.498], [-3.116, 3.591, 10.498], [-0.031, 3.692, 10.493], [-4.684, 6.303, 10.493], [3.156, 3.622, 10.518], [-3.151, 9.098, 10.518], [1.557, 0.9, 12.279], [-0.257, 4.035, 12.428], [-4.5, 5.936, 12.428], [-1.786, 6.684, 12.466], [-2.973, 3.288, 12.466], [3.194, 3.521, 12.515], [-3.221, 9.184, 12.515], [-2.383, 4.989, 14.127], [-0.02, 6.346, 14.129], [2.753, 1.598, 14.177], [0.354, 0.206, 14.174], [1.375, 3.967, 14.201], [-3.749, 7.389, 14.2], [-1.011, 2.589, 14.198], [-1.413, 8.73, 14.197], [-0.525, 4.5, 16.081], [0.862, 2.1, 16.086], [-5.618, 7.876, 16.086], [-4.233, 5.476, 16.081], [-1.89, 6.865, 16.095], [-2.868, 3.113, 16.095], [3.23, 3.448, 16.113], [-3.267, 9.253, 16.114], [-0.02, 6.351, 17.99], [-1.392, 8.734, 17.992], [0.378, 0.225, 17.996], [-1.002, 2.61, 17.989], [-2.378, 4.988, 17.989], [-3.755, 7.366, 17.99], [2.728, 1.579, 17.996], [1.353, 3.967, 17.99], [-4.248, 5.497, 19.91], [-5.621, 7.88, 19.908], [0.864, 2.097, 19.908], [-0.511, 4.478, 19.909], [-1.887, 6.859, 19.912], [-3.261, 9.241, 19.911], [3.221, 3.46, 19.91], [-2.871, 3.116, 19.912], [-3.754, 7.373, 21.829], [2.735, 1.584, 21.823], [1.358, 3.967, 21.82], [-0.02, 6.35, 21.816], [-1.397, 8.734, 21.816], [0.373, 0.222, 21.816], [-1.003, 2.606, 21.823], [-2.379, 4.99, 21.828]]}}], "notes_on_the_results": {"notes": ["the search could add or remove atoms at the chemical potentials given, as if from a reservoir, and the interface energy includes what that gained; had the two crystals been their only source, with pure elements left over or the alloy's proportions shifted, the same cells would give 2.10 J/m², or less if those elements reacted in turn"]}, "run_times": ["structure search with the learned potential PET-MAD, 6 runs (74 to 189 atoms): 375 to 1,222 s each on 16 vCPUs (AMD EPYC, Intel Xeon).", "r²SCAN relaxation in our DFT code, 2 runs (74 to 189 atoms): 176 to 670 s each on 16 vCPUs (AMD EPYC).", "r²SCAN single point in our DFT code (74 atoms): 263 s on 16 vCPUs (AMD EPYC).", "r²SCAN single point in our DFT code (189 atoms): 223 s on 16 vCPUs (AMD EPYC)."]}